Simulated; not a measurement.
{"formula": "La6Pt3Te", "space_group": "P2_1/m", "property": "orbital make-up of the electronic states", "method": {"name": "r²SCAN, with Löwdin's projections of the states", "program": "our DFT code", "known_error": "In our tests on 61 crystals, our DFT code and VASP agreed within 0.05 eV on a centre and 1 point on a share nine times in ten, but another choice of orbitals often changes a share by 10 to 60% of itself, and typically moves a centre by 0.1 eV, or by 0.3 for an early metal's d and 0.7 for a metal's p."}, "notes": ["Our DFT code projects the states on free atoms' orbitals, made orthogonal by Löwdin's method, and our own script averages over energy, so counts and shares are approximate.", "A shell's centre is the mean energy of the middle 80% of its filled states, over all its element's atoms, and its marks are the means around their 10% and 90% points. Its count includes its share of the bonds, so a formally empty shell has one too.", "Energies are from the Fermi level, and states are counted down to −12 eV, or −17 for La 5d, Te 5s and Te 5p. A shell may have gaps between its marks, so its centre is a mean and needn't be a level. Weight in a distant band can pull a mark far out, and the centre too.", "Densities of states are of both spins, and are converged to about 5%, except beside narrow peaks and in dips. Those at the Fermi level are averaged over about 0.1 eV, so beside a steep edge they take in its tail.", "The rest of the states lies in shells that aren't named, such as most elements' outer s, or in no orbital, as between the atoms. Most metals' empty p shells aren't projected on, so their neighbours' counts and shares take in part of that weight.", "The d shell of La is wide enough to take in part of the neighbours' states, so its weight in the filled states and at the Fermi level can be too high.", "The f shell of La is empty in the free atom, so its count is mixed in from other states, and its weight in the filled states and at the Fermi level depends much on the projection.", "These states are calculated without spin–orbit coupling, which would split Pt 5d and Te 5p."], "structure": {"cell": {"a": 12.337, "b": 4.275, "c": 12.964, "beta": 110.58}, "sites": [["La", "2e", 0.0386, 0.25, 0.3858], ["La", "2e", 0.0841, 0.25, 0.923], ["La", "2e", 0.2591, 0.25, 0.6979], ["La", "2e", 0.4344, 0.25, 0.1224], ["La", "2e", 0.5756, 0.25, 0.4407], ["La", "2e", 0.7604, 0.25, 0.7294], ["Pt", "2e", 0.0873, 0.25, 0.1591], ["Pt", "2e", 0.5071, 0.25, 0.7147], ["Pt", "2e", 0.8287, 0.25, 0.4725], ["Te", "2e", 0.6959, 0.25, 0.0855]], "relaxed_in": "r²SCAN", "starting_structure": "a calculated one from the Alexandria database"}, "values": {"filled_shells": {"La 5d": {"electrons_per_atom": 2.1, "centre_eV": -2.19, "lower_mark_eV": -4.3, "upper_mark_eV": -0.2}, "La 4f": {"electrons_per_atom": 0.2, "centre_eV": -2.49, "lower_mark_eV": -4.1, "upper_mark_eV": -0.2}, "Pt 5d": {"electrons_per_atom": 8.8, "centre_eV": -3.85, "lower_mark_eV": -4.3, "upper_mark_eV": -3.4}, "Te 5s": {"electrons_per_atom": 1.7, "centre_eV": -11.94, "lower_mark_eV": -12.1, "upper_mark_eV": -11.6}, "Te 5p": {"electrons_per_atom": 4.5, "centre_eV": -3.64, "lower_mark_eV": -4.6, "upper_mark_eV": -2.7}}, "states_at_the_fermi_level_per_eV_per_atom": 0.93, "mean_states_per_eV_per_atom_in_ranges_from_the_fermi_level": {"−1.5 to 0 eV": 0.64, "−0.3 to 0 eV": 0.91, "0 to 0.3 eV": 0.99, "0 to 1.5 eV": 1.28}, "shares_at_the_fermi_level_percent": {"La 5d": 73, "La 4f": 7, "Pt 5d": 3, "Te 5p": 1, "the rest": 16}, "states_at_the_fermi_level_per_eV_per_atom_of_its_element": {"La 5d": 1.14, "La 4f": 0.11, "Pt 5d": 0.079, "Te 5s": 0.015, "Te 5p": 0.083}}, "ground_state": {"method": "r²SCAN", "program": "our DFT code", "energy_above_hull_meV_per_atom": 49, "magnetic_order": "none"}, "notes_on_the_results": {"notes": ["Within 1.5 eV of the Fermi level the density of states, per eV and atom and averaged over about 0.1 eV, is highest (2.16) at the upper end of that range. Within 1.5 eV of the Fermi level it is lowest (0.34) at the lower end of that range."]}, "run_times": {"this_property": ["Our DFT code, r²SCAN single point with density of states (20 atoms, 72 k-points, 540-point k-mesh for the density of states): 5.6 min on 16 vCPUs (Intel Xeon)."]}}